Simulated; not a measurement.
{"formula": "Na3NiH5", "space_group": "Cmcm", "property": "effective masses", "method": {"name": "r²SCAN without spin–orbit coupling or phonons, as the bare bands' conductivity masses, averaged over each edge's carriers at 300 K", "program": "The DFT code and BoltzTraP2 26.3.1", "known_error": "We have no test on the edges of a gap that may lie between d levels, whose masses depend strongly on the functional."}, "notes": ["A carrier's mass is the harmonic mean over directions.", "The distance to the next band is the least at one k-point, among the states within 0.1 eV of the edge.", "Coordinates of k are in the reciprocal axes of the conventional cell."], "caution": "Some of these results are doubtful; see the notes after them.", "values": {"electron_mass_mₑ": 0.58, "electron_masses_by_direction_mₑ": {"along b": 0.5, "along c": 0.5, "along a": 0.89}, "electron_density_of_states_mass_mₑ": 0.59, "effective_density_of_conduction_states_at_300_K_per_cm3": 1.1e+19, "conduction_bottom_at": "zone-boundary point k = (1, 0, 0)", "distance_to_the_next_conduction_band_eV": 1.31, "hole_mass_mₑ": 2.3, "hole_masses_by_direction_mₑ": {"along b": 1.8, "along c": 2.6, "along a": 2.9}, "hole_density_of_states_mass_mₑ": 3.1, "effective_density_of_valence_states_at_300_K_per_cm3": 1.4e+20, "valence_top_at": "Γ", "distance_to_the_next_valence_band_eV": 0.31}, "structure": {"cell": {"a": 7.536, "b": 6.89, "c": 7.402}, "sites": [["Na", "4c", 0, 0.1723, 0.25], ["Na", "8e", 0.2919, 0, 0], ["Ni", "4c", 0, 0.7472, 0.25], ["H", "4c", 0, 0.5069, 0.25], ["H", "8f", 0, 0.2048, 0.5494], ["H", "8g", 0.2002, 0.7722, 0.25]], "relaxed_in": "r²SCAN", "starting_structure": "a calculated one from the Open Quantum Materials Database"}, "ground_state": {"method": "r²SCAN", "program": "dft", "energy_above_hull_meV_per_atom": 9, "magnetic_order": "none"}, "notes_on_the_results": {"notes": ["The gap of these bands, 0.58 eV, is well under HSE06's with spin–orbit coupling, 1.62, but HSE06 can overstate the gaps of such compounds, so either may be the nearer.", "The remaining notes are on the crystal's structure and ground state.", "At its size, the gap in r²SCAN is typically 20 to 40% too narrow, by our tests, and can be under half the real one."]}, "run_times": {"this_property": ["r²SCAN single point with band energies, 5 runs (18 atoms, 108 k-points): from 6 s (bands at 55 k-points) to 10 s (bands at 320 k-points) on 16 vCPUs (AMD EPYC), summing to 43 s.", "r²SCAN single point with band energies, 2 runs (18 atoms, 108 k-points): 9 s (bands at 9 k-points) and 10 s (bands at 1 k-point) on 4 vCPUs (AMD EPYC).", "BoltzTraP2, band interpolation and Boltzmann transport (18 atoms, 3 bands, 513 irreducible k-points): 18 s on 4 vCPUs (AMD EPYC).", "Together these used 14 vCPU-minutes."]}}